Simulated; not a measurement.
{"formula": "BaMoOF4", "space_group": "Pbcm", "property": "surface energy and band edges", "of": {"face": "(1 1 0)", "termination": "F, with Ba at 0.88 Å beneath it as cut"}, "method": {"name": "r²SCAN+U (U = 2.7 eV on Mo) on a slab", "program": "dft", "known_error": "Magnets with a gap are untested, and on ten faces of other crystals ionisation energies were on average 0.8 eV too low in r²SCAN and 0.4 eV off in HSE06, and up to 1.7 and 1.1 too low. No slab in those tests had a U."}, "notes": ["The slab was started in the crystal's magnetic order, and no other was tried at the face.", "The band edges are the crystal's own, and leave out the face's states in the gap.", "The moments are sizes, for each element's outermost atoms, however deep those lie. Each is within a sphere whose radius is about 0.4 of its atom's shortest bond, so a change in that bond at the face changes the value by that alone.", "The cut isn't flat, but goes round some atoms.", "The cut breaks 11.7 Ba–F (2.56 to 2.94 Å) and 4.7 Ba–O (3.05 Å) bonds per nm², besides 4.7 Ba–F (3.35 Å) contacts, for the two new faces together.", "The slab is bare and stoichiometric. A learned potential (PET-OMat) chose its cut and starting positions, from which r²SCAN+U relaxed it, with its middle held. A reconstruction may have been missed.", "The remaining notes are on the crystal's structure and ground state.", "The gap in r²SCAN+U may be too narrow, but a U on Mo or W can also open a gap in a crystal that is really a metal.", "r²SCAN+U can choose the wrong magnetic order, or give one to a crystal that really has none."], "caution": "Some of these results are doubtful; see the notes after them.", "structure": {"cell": {"a": 5.198, "b": 14.048, "c": 5.72}, "sites": [["Ba", "4d", 0.2401, 0.0917, 0.25], ["Mo", "4d", 0.1889, 0.8246, 0.25], ["O", "4c", 0.9493, 0.25, 0], ["F", "4d", 0.1135, 0.4181, 0.25], ["F", "4d", 0.4817, 0.2509, 0.25], ["F", "8e", 0.3329, 0.5796, 0.5173]], "relaxed_in": "r²SCAN+U (U = 2.7 eV on Mo)", "starting_structure": "a guess, made by putting other elements into another crystal's structure, and relaxing or resizing it with learned potentials", "slab": {"atoms": 140, "thickness_A": 24.4, "surface_cell": {"a": 5.72, "b": 14.98, "gamma": 90.0}}}, "values": {"surface_energy_J_per_m2": 0.42, "ionisation_energy_eV": 5.36, "electron_affinity_eV": 4.12, "gap_at_face_eV": 0.88, "filled_surface_states_above_valence_top_eV": 0.36, "tensile_surface_stress_averaged_over_directions_N_per_m": 0.1, "outer_atoms_move_out_from_slab_middle_A": {"F": -0.14}, "moment_within_spheres_of_topmost_atoms_μB": {"Mo": 1.07}, "their_moment_within_spheres_in_the_crystal_μB": {"Mo": 1.1}}, "ground_state": {"method": "r²SCAN+U", "program": "dft", "energy_above_hull_meV_per_atom": 0, "magnetic_order": "ferromagnetic", "kind_of_order_is_decided_in_this_method": false}, "notes_on_the_results": {"notes": ["Those differ slightly, which adds to the error of any difference between the runs, and can by itself fail a check.", "Relaxing moves F atoms by up to 1.1 Å, so the values are of a face that has rearranged, and may no longer end as it was cut.", "A calculation of the band edges in HSE06 failed.", "In the slab's middle, the orbitals that have a U started from the crystal's own filling. Near its faces they went on from a thinner slab's, which had started from that too. The free atoms were slightly shaken. Some or all of the outer Mo ions ended in another filling than the crystal's. The outer ions' other fillings weren't searched, and one may lie lower.", "The remaining notes are on the crystal's structure and ground state.", "The magnetic order is undecided, since the lowest states are too close to rank with confidence."]}, "run_times": {"this_property": ["The learned potential PET-OMat, first guess at the structure, which DFT may not use (28 atoms): 8 s on 4 vCPUs (AMD EPYC).", "The learned potential PET-OMat, screening and relaxations of candidate slabs, 4 runs: from 91 s (at most 96 atoms, 1 face) to 8.6 min (at most 200 atoms, 5 faces) on 16 vCPUs (AMD EPYC), summing to 21 min.", "r²SCAN+U relaxation in a fixed cell, 12 runs (spin-polarised): from 40 s (28 atoms, 40 k-points, 6 steps) to 8.8 min (140 atoms, 8 k-points, cell with vacuum, 7 steps) on 16 vCPUs, summing to 43 min.", "r²SCAN+U single point (28 atoms, 32 k-points, spin-polarised): 72 s on 4 vCPUs (Intel Xeon).", "r²SCAN+U single point, 16 runs (spin-polarised): from 14 s (28 atoms, 70 k-points) to 5.4 min (84 atoms, 8 k-points, cell with vacuum) on 16 vCPUs, summing to 29 min.", "r²SCAN+U single point with band energies, 4 runs (spin-polarised, cell with vacuum): from 5.6 min (56 atoms, 16 k-points, bands at 38 k-points) to 38 min (140 atoms, 10 k-points, bands at 22 k-points) on 16 vCPUs (Intel Xeon), summing to 62 min.", "r²SCAN+U single point with band energies (28 atoms, 18 k-points, bands at 1 k-point, spin-polarised): 37 s on 4 vCPUs (Intel Xeon).", "HSE06 single point, 2 runs (28 atoms, 18 k-points, spin-polarised): 36 to 54 s each on 16 vCPUs.", "PBEsol+U single point, 2 runs (28 atoms, 9 k-points, spin-polarised): 13 to 15 s each on 4 vCPUs (AMD EPYC).", "PBEsol+U search for the lowest filling of the orbitals (28 atoms, 9 k-points, spin-polarised, light settings): 3.5 min on 4 vCPUs (AMD EPYC).", "HSE06 single point, 3 runs (spin-polarised, cell with vacuum): from 10 min (28 atoms, 9 k-points) to 41 min (56 atoms, 3 k-points) on 16 vCPUs, summing to 84 min.", "HSE06 single point, unfinished (84 atoms, 6 k-points, spin-polarised, cell with vacuum): 5.0 h on 32 vCPUs (Intel Xeon).", "Together these used 224 vCPU-hours.", "These runs were for 4 cuts of its faces together."]}}